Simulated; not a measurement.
{"formula": "CeP2O6F2", "space_group": "P-3m1", "property": "electric field gradients and quadrupole couplings", "method": {"name": "r²SCAN+rVV10", "program": "dft", "known_error": "In our tests on 74 crystals, 83 quadrupole couplings of various elements lay typically 10% from the measured ones, and within 25% four times in five, though small ones can be far off."}, "notes": ["The gradients are for atoms at rest. Vzz is the tensor's principal value of largest size. A coupling is the size of eQVzz/h, for the isotope's tabulated quadrupole moment Q (Stone, IAEA, INDC(NDS)-0833, 2021).", "Spin–orbit coupling is left out, which can move the gradients at and beside Ce. In our tests it moved some heavy elements' by next to nothing, and Bi's in Bi₂Se₃ by over half.", "The remaining notes are on the crystal's structure and ground state.", "The gap in r²SCAN+rVV10 is typically 20 to 30% too narrow, by our tests."], "caution": "The crystal's structure or ground state is in some doubt; see the notes after the results.", "values": {"sites": {"Ce": {"Vzz_1e21_V_per_m2": 13.5, "asymmetry": 0.0}, "P": {"Vzz_1e21_V_per_m2": 5.91, "asymmetry": 0.0}, "O": {"Vzz_1e21_V_per_m2": 8.85, "asymmetry": 0.15, "Vzz_axis": "towards a neighbouring P", "isotope": "17O", "quadrupole_coupling_size_MHz": 5.48, "highest_NQR_line_MHz": 1.64}, "F": {"Vzz_1e21_V_per_m2": 17.2, "asymmetry": 0.0}}}, "structure": {"cell": {"a": 5.784, "c": 5.218}, "sites": [["Ce", "1a", 0, 0, 0], ["P", "2d", "1/3", "2/3", 0.3077], ["O", "6i", 0.1875, 0.8125, 0.2318], ["F", "2d", "1/3", "2/3", 0.6057]], "relaxed_in": "r²SCAN+rVV10", "starting_structure": "a calculated one, made by putting other elements into a structure from the Materials Project or the Crystallography Open Database and relaxing it with the learned potential PET-OMat"}, "ground_state": {"method": "r²SCAN+rVV10", "program": "dft", "energy_above_hull_meV_per_atom": 0, "magnetic_order": "none"}, "notes_on_the_results": {"notes": ["By Löwdin's projections, O's p orbital along the axis of Vzz holds 1.53 electrons, and the two across it 1.75 each on average. These counts move charge from anions to cations, so they compare only between sites with like neighbours, and to about 0.03 electron. In our tests such counts followed large changes of a gradient, but not always those of about 10%.", "The remaining notes are on the crystal's structure and ground state.", "The crystal's relaxation moved far from the starting structure."]}, "run_times": {"this_property": ["r²SCAN+rVV10 single point with electric field gradients (11 atoms, 336 k-points): 13 s on 4 vCPUs (AMD EPYC).", "r²SCAN+rVV10 single point (11 atoms, 336 k-points): 15 s on 4 vCPUs (AMD EPYC).", "Together these used 1.9 vCPU-minutes."]}}